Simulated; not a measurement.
{"formula": "Ba11In6O3", "space_group": "I4/mcm", "property": "vacancy", "of": {"defect": "In vacancy", "site": ["In", "8h", 0.0656, 0.5656, 0], "charge": 0}, "method": {"name": "r²SCAN supercell, relaxed in a fixed cell", "program": "dft", "known_error": "In 25 pure metals the vacancy's energy was 0.3 eV from the measured one on average and up to 1.1 eV off; no alloy or metallic compound was checked, and of magnetic compounds only two oxides, whose O vacancies were 0.3 and 0.9 eV too high."}, "notes": ["It is in a supercell of 80 atoms that repeats every 11.2 Å.", "Its cell was run without spin, so no moment was looked for.", "In the compound the chemical potential of In is at most its element's, and wherever it is lower, the vacancy costs less by as much.", "An element's sites are numbered in the order in which the structure lists them."], "structure": {"cell": {"a": 15.482, "c": 11.21}, "sites": [["Ba", "4c", 0, 0, 0], ["Ba", "8h", 0.2305, 0.7305, 0], ["Ba", "16i", 0.1261, 0.1261, 0.25], ["Ba", "16l", 0.1256, 0.6256, 0.2971], ["In", "8h", 0.0656, 0.5656, 0], ["In", "16k", 0.0008, 0.7571, 0], ["O", "4a", 0, 0, 0.25], ["O", "8e", 0.25, 0.25, 0.25]], "relaxed_in": "r²SCAN", "starting_structure": "a calculated one from the Materials Project"}, "values": {"formation_energy_with_its_atom_put_in_its_element_eV": 1.61, "the_same_with_no_atom_moved_eV": 1.81, "element_as": "tetragonal In (space group I4/mmm)", "change_of_net_moment_muB": null}, "ground_state": {"method": "r²SCAN", "program": "dft", "energy_above_hull_meV_per_atom": 0, "magnetic_order": "none"}, "notes_on_the_results": {"notes": ["Of the sites that DFT relaxed, the cheapest is In1.", "Relaxing moves the nearest atoms: 3 In by between 0.15 Å inwards and 0.22 Å outwards.", "A learned potential (PET-OMat) gave DFT its first guesses, and found no other low minimum by pushing the atoms around this vacancy. Also relaxed: In2, 0.01 eV higher (its largest move is Ba's 0.25 Å)."]}, "run_times": {"this_property": ["The learned potential PET-OMat, relaxations of a supercell with a vacancy (79 atoms, 2 defect positions): 2.6 min on 16 vCPUs (AMD EPYC).", "r²SCAN relaxation in a fixed cell, 3 runs (8 k-points): from 79 s (80 atoms, 4 steps) to 2.1 min (79 atoms, 5 steps) on 16 vCPUs (AMD EPYC), summing to 4.8 min.", "r²SCAN single point, 6 runs: from 29 s (40 atoms, 16 k-points) to 5.5 min (79 atoms, 54 k-points) on 16 vCPUs (AMD EPYC), summing to 13 min.", "Together these used 5.3 vCPU-hours.", "Its runs, timed or not, include those on the perfect crystal, but not any shared ones behind its element's energy."]}}